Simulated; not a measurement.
{"formula": "BeCdSi2P4", "space_group": "I-4", "property": "doping limits", "method": {"name": "r²SCAN supercells of the charged native defects, at one k-point, corrected for their size, and set against HSE06's band edges", "program": "VASP 6.6.1, with our DFT code for the band edges and the permittivity, and pydefect 0.10.1 for the correction", "known_error": "Where two crystals' limits differed by 0.75 eV or more, the one with the lower value had reached the higher measured carrier density in 26 of 26 p-type pairs, mostly against three oxides, and 36 of 47 n-type ones, and in wide gaps the limits can be too hopeful by 0.7 eV or more."}, "notes": ["The limits are from vacancies of Be, Cd, Si and P; interstitial Be, Cd, Si and P; the antisites P on Be, P on Cd, P on Si, Be on P, Cd on P, Si on Be, Si on Cd, Be on Si, Cd on Si and Si on P. Net charges are in brackets, with any spin. With its electrons paired, each is taken at its usual charges, or, if it has none, at growing charges of both signs, up to one that is too great for it, and beyond 4 only as far as its ions' full charges lead. Unpaired electrons are tried where one of those states has a level for them. A listed state needn't be the defect's stable one anywhere in the gap, and at a high charge may include carriers that the host traps beside it. The supercell has 48 atoms, and its images lie 10.0 Å apart. There, at one mean-value k-point, away from Γ, VASP relaxed 95 defect structures with PBEsol, and then, with r²SCAN, each defect's best at each charge that it held. A relaxation stops, often at its first step in the second functional, once it is predicted to gain under 4 meV more in the first or 8 meV in the second, and that gain is counted. One that runs out of steps may have up to 50 meV left. The size correction (after Kumagai and Oba) uses a static permittivity of 11.1 to 11.3 by axis.", "A limit is the Fermi level at which the first of these native defects costs nothing, and says nothing of whether a dopant dissolves or is shallow.", "The remaining notes are on the crystal's structure and ground state.", "The gap in r²SCAN is typically 20 to 30% too narrow, by our tests."], "values": {"host_band_gap_eV": 2.06, "p_type_limit_above_valence_band_eV": 0.38, "n_type_limit_below_conduction_band_eV": 0.12, "growth_for_these_limits": "the best for each doping"}, "structure": {"cell": {"a": 5.376, "c": 10.466}, "sites": [["Be", "2a", 0, 0, 0], ["Cd", "2c", 0, 0.5, 0.25], ["Si", "2b", 0, 0, 0.5], ["Si", "2d", 0, 0.5, 0.75], ["P", "8g", 0.2257, 0.2668, 0.8856]], "relaxed_in": "r²SCAN", "starting_structure": "a calculated one from the Open Quantum Materials Database"}, "ground_state": {"method": "r²SCAN", "program": "our DFT code", "energy_above_hull_meV_per_atom": 48, "magnetic_order": "none"}, "notes_on_the_results": {"notes": ["Aligned by the mean electrostatic potential, HSE06's valence-band top lies 0.32 eV below r²SCAN's, and its conduction-band bottom 0.10 eV above r²SCAN's, whose gap is 1.64 eV with the supercell's settings. The chemical potentials are bounded by the crystal's competing phases, calculated in our DFT code with r²SCAN at 0 K. Any lower form of its own formula is ignored. These energies put the crystal 48 meV per atom above its competing phases of other formulas, so it is taken as level with them, which narrows the chemical potentials' range or fixes them.", "p-type limit: 0.38 eV, counted from the valence-band top into the gap. With the Fermi level there, Si on Cd (2+) costs nothing. This is with chemical potentials, counted from the elements at 0 K, of −0.72 eV for Be, −0.07 eV for Cd, −0.55 eV for Si and −0.27 eV for P, in equilibrium with solid BeSiP₂ from the Materials Project, solid CdSiP₂ from the Materials Project, solid CdP₂ from the Materials Project and solid Cd₃P₂ from the Materials Project.", "In that growth, with the Fermi level at the valence-band top, the formation energies, in the order in which the donors would pin it, are −0.76 eV for Si on Cd (2+), −0.47 eV for Si on Be (2+), −0.19 eV for P on Si (+), 0.43 eV for P on Cd (3+), 0.40 eV for interstitial Be (2+), 0.91 eV for P on Be (3+), 0.77 eV for P on Cd (2+, spin 1/2), 1.28 eV for Cd on P (3+), 1.04 eV for P on Be (2+, spin 1/2), 1.18 eV for Cd on P (2+, spin 1/2), 2.61 eV for interstitial Si (4+), 0.74 eV for Si on Be (+, spin 1/2), 0.82 eV for Si on Cd (+, spin 1/2), 2.58 eV for interstitial Si (3+, spin 1/2), 1.77 eV for interstitial Cd (2+), 2.69 eV for Be on P (3+), 2.86 eV for interstitial P (3+), 2.66 eV for Be on P (2+, spin 1/2), 2.93 eV for interstitial Si (2+), 1.48 eV for Cd on P (+), 1.50 eV for the P vacancy (+), 1.53 eV for P on Cd (+), 1.56 eV for P on Be (+), 3.30 eV for interstitial P (2+, spin 1/2), 1.76 eV for interstitial P (+), 1.94 eV for interstitial Be (+, spin 1/2), 2.47 eV for Be on P (+), 3.26 eV for interstitial Cd (+, spin 1/2) and 4.24 eV for interstitial Si (+, spin 1/2). Where a defect costs more at a greater charge, by these energies it never takes that charge with the Fermi level in the gap. Si on Cd (2+) has 4 P at 2.31 Å, where Cd had 4 P at 2.50 Å.", "n-type limit: 0.12 eV, counted from the conduction-band bottom into the gap. With the Fermi level there, the Be vacancy (2−) and Be on Si (2−) cost nothing. By HSE06's edges that is too near the edge to tell whether n-type doping is hindered. This is with chemical potentials, counted from the elements at 0 K, of −0.90 eV for Be, −0.25 eV for Cd, 0.00 eV for Si and −0.45 eV for P, in equilibrium with elemental Si, solid BeSiP₂ from the Materials Project and solid CdSiP₂ from the Materials Project.", "In that growth, with the Fermi level at the conduction-band bottom, the formation energies, in the order in which the acceptors would pin it, are −0.23 eV for the Be vacancy (2−), −0.23 eV for Be on Si (2−), −0.11 eV for Cd on Si (2−), 0.29 eV for the Cd vacancy (2−), 0.43 eV for Si on P (−), 2.23 eV for the Si vacancy (4−), 2.21 eV for the Si vacancy (3−, spin 1/2), 2.27 eV for the P vacancy (3−), 1.56 eV for the P vacancy (2−, spin 1/2), 0.85 eV for Cd on Si (−, spin 1/2), 3.49 eV for Be on P (3−), 1.23 eV for the Be vacancy (−, spin 1/2), 1.23 eV for Be on Si (−, spin 1/2), 1.26 eV for the P vacancy (−), 3.84 eV for Cd on P (3−), 2.85 eV for Be on P (2−, spin 1/2), 2.94 eV for Cd on P (2−, spin 1/2), 4.55 eV for interstitial P (3−), 3.12 eV for interstitial P (2−, spin 1/2), 2.32 eV for Cd on P (−), 2.60 eV for interstitial P (−) and 2.64 eV for Be on P (−). Where a defect costs more at a greater charge, by these energies it never takes that charge with the Fermi level in the gap. Around the Be vacancy (2−), its 4 nearest P (at first 2.23 Å away) move by under 0.05 Å on average.", "The P vacancy (3+), the P vacancy (2+), Be on P (5+), Be on P (4+), Cd on P (5+), Cd on P (4+) and the Cd vacancy (−) are left out, since each doesn't hold that charge here, and takes electrons from the valence band or from distant atoms. Whether a defect holds a charge was tested only in PBEsol or r²SCAN, so a state that is left out might be held with the Fermi level between r²SCAN's band edge and HSE06's. A hole or an electron in a wide orbital that is made of a band's own states is taken to move with that band's edge from r²SCAN to HSE06. The formation energies above include that change, which is 0.10 eV for interstitial Be (+, spin 1/2), 0.10 eV for interstitial Cd (+, spin 1/2), 0.10 eV for Si on Cd (+, spin 1/2), 0.21 eV for the P vacancy (3−), 0.32 eV for the Be vacancy (−, spin 1/2), 0.10 eV for interstitial P (2−, spin 1/2), 0.32 eV for Be on Si (−, spin 1/2), 0.21 eV for Cd on P (3−) and 0.10 eV for Cd on P (2−, spin 1/2)."]}, "run_times": {"this_property": ["Our DFT code, r²SCAN single point (8 atoms, 75 k-points): 6 s on 4 vCPUs (Intel Xeon Platinum 8488C).", "Our DFT code, HSE06 single point with band energies (8 atoms, 75 k-points, bands at 3 k-points): 46 s on 16 vCPUs (AMD EPYC).", "Our DFT code, r²SCAN single point with band energies (8 atoms, 128 k-points, bands at 4 k-points): 6 s on 4 vCPUs (AMD EPYC).", "Our DFT code, r²SCAN DFPT Γ-point phonons, permittivity and Born charges with their ground state (8 atoms, 5×5×5 k-mesh, further k-points of its own for the field's response): 25 s on 16 vCPUs (AMD EPYC).", "pydefect, finite-size charge corrections, 147 runs: 1 to 4 s each on 4 vCPUs (AMD EPYC), summing to 6.0 min.", "Its runs, timed or not, include those on the perfect crystal, and any on an element, but not those behind its hull of competing phases."]}}